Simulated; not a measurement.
{"material": "amorphous Al₀.₉La₀.₁O₁.₅ on GaN", "family": "amorphous insulators on GaN and silicon carbide", "design": {"channel": "GaN", "host": "Al", "guest": "La", "share": 0.1, "nitrogen": 0}, "what": "one periodic stack of amorphous Al₀.₉La₀.₁O₁.₅ and GaN(0001), with two interfaces", "formula": "Al45Ga120La5H18N120O84", "method": "Quenched from the melt with the learned potential PET-MAD, and partly relaxed in r²SCAN with the channel's inner planes held. The barriers use this stack's line-up, HSE06 edges for the channel, and dielectric-dependent PBE0 edges for the vibrating glass. The channel is two mirrored halves, whose backs are capped with hydrogen and face each other across a gap.", "check_against_measurements": {"summary": "Barriers for holes were compared with 18 photoemission values from three groups, mostly of simple oxides on GaN. A change of insulator within one group's values was 0.63 eV off, against 1.03 eV for predicting no change, but among the metal oxides alone it was hardly better than predicting no change. Barriers for electrons failed the same check (1.6 eV off, no better than no change), and oxynitrides, the interface's own dipole and the other properties are unchecked.", "properties": {"barrier for holes": {"bar": "missed, with an error in a change of 0.63 eV, where 0.5 was allowed and predicting no change gives 1.03", "least_change_taken_as_resolved": "0.65 eV"}}, "failed": {"barrier for electrons": "an error in a change of 1.63 eV, against a bar of 0.50 and 1.60 for predicting no change"}}, "known_limit": "Against 12 measured cases on GaN and SiC, ten of this method's conduction edges were within about 0.8 eV, as often high as low. MgO's was about 3 eV too low, and that of an oxide of Al and Ti 1.5 eV too high. So a change in the barrier for electrons between insulators was no better than predicting none.", "caveats": ["By our own rule, a cell is partly crystallised if its cations' strongest Bragg peak is over half a perfect crystal's. Glassy ones have 0.15 to 0.4 of it, and some lie between.", "The hybrid's gaps of these glasses can miss those of real films by about 2 eV either way. Silica's is 9.9 eV against a measured 8.9 (Afanas'ev and Stesmans, 2000), and MgO's barriers on GaN are 2.3 eV for holes and 0.1 for electrons, against a measured 1.2 and 2.8 (Supardan and colleagues, 2019)."], "against_photoemission": "This very pair wasn't compared. In the check's Al₂O₃ on GaN, the insulator's conduction edge over the channel's valence edge is 0.13 eV above the median of 3 series of measurements (whose values span 0.8 eV), and the barrier for holes is within 0.1 eV of the median of 2 series of measurements (whose values span 0.8 eV). This design may miss by another amount.", "quench_ps": 13.8, "partly_crystallised": false, "strongest_bragg_peak_of_the_cations": 0.314, "barriers_ev": {"electrons": 2.312, "holes": 1.595}, "r2scan_gap_at_one_k_point_ev": 2.338, "largest_force_left_ev_angstrom": 0.099, "structure_from_learned_potential": {"lattice_angstrom": [[9.567, 5.524, 0.0], [-9.567, 5.524, 0.0], [0.0, 0.0, 45.902]], "sites_fractional": [["Ga", 0.0052, 0.5031, 0.6139], ["Ga", 0.1658, 0.8369, 0.6117], ["Ga", 0.0, 0.9981, 0.6046], ["Ga", 0.1696, 0.3343, 0.6089], ["Ga", 0.3404, 0.6681, 0.6106], ["Ga", 0.3349, 0.1673, 0.6111], ["Ga", 0.5027, 0.4978, 0.6094], ["Ga", 0.6708, 0.8386, 0.6128], ["Ga", 0.4955, 0.9964, 0.6136], ["Ga", 0.6722, 0.3323, 0.6108], ["Ga", 0.8328, 0.6695, 0.6123], ["Ga", 0.8398, 0.1669, 0.61], ["N", 0.1712, 0.6697, 0.5991], ["N", 0.3325, 0.0008, 0.5972], ["N", 0.1712, 0.1692, 0.5963], ["N", 0.3374, 0.5002, 0.5962], ["N", 0.5041, 0.8363, 0.5978], ["N", 0.5043, 0.3323, 0.5968], ["N", 0.6665, 0.669, 0.5982], ["N", 0.8311, 0.0001, 0.595], ["N", 0.6678, 0.1624, 0.5987], ["N", 0.8382, 0.5033, 0.5989], ["N", 0.9992, 0.8271, 0.5953], ["N", 0.003, 0.3375, 0.5968], ["Ga", 0.1669, 0.6669, 0.5556], ["Ga", 0.3332, 0.9998, 0.5549], ["Ga", 0.1685, 0.1679, 0.5538], ["Ga", 0.3341, 0.5005, 0.554], ["Ga", 0.5011, 0.8344, 0.5552], ["Ga", 0.5005, 0.3329, 0.5544], ["Ga", 0.6673, 0.6679, 0.5551], ["Ga", 0.8315, 0.9997, 0.5535], ["Ga", 0.6661, 0.1652, 0.5553], ["Ga", 0.8347, 0.501, 0.5555], ["Ga", 0.0, 0.8309, 0.5537], ["Ga", 0.0001, 0.3343, 0.5545], ["N", 0.0, 0.5, 0.5407], ["N", 0.1667, 0.8333, 0.5407], ["N", 0.0, 0.0, 0.5407], ["N", 0.1667, 0.3333, 0.5407], ["N", 0.3333, 0.6667, 0.5407], ["N", 0.3333, 0.1667, 0.5407], ["N", 0.5, 0.5, 0.5407], ["N", 0.6667, 0.8333, 0.5407], ["N", 0.5, 0.0, 0.5407], ["N", 0.6667, 0.3333, 0.5407], ["N", 0.8333, 0.6667, 0.5407], ["N", 0.8333, 0.1667, 0.5407], ["Ga", 0.0, 0.5, 0.4981], ["Ga", 0.1667, 0.8333, 0.4981], ["Ga", 0.0, 0.0, 0.4981], ["Ga", 0.1667, 0.3333, 0.4981], ["Ga", 0.3333, 0.6667, 0.4981], ["Ga", 0.3333, 0.1667, 0.4981], ["Ga", 0.5, 0.5, 0.4981], ["Ga", 0.6667, 0.8333, 0.4981], ["Ga", 0.5, 0.0, 0.4981], ["Ga", 0.6667, 0.3333, 0.4981], ["Ga", 0.8333, 0.6667, 0.4981], ["Ga", 0.8333, 0.1667, 0.4981], ["N", 0.1667, 0.6667, 0.4841], ["N", 0.3333, 1.0, 0.4841], ["N", 0.1667, 0.1667, 0.4841], ["N", 0.3333, 0.5, 0.4841], ["N", 0.5, 0.8333, 0.4841], ["N", 0.5, 0.3333, 0.4841], ["N", 0.6667, 0.6667, 0.4841], ["N", 0.8333, 1.0, 0.4841], ["N", 0.6667, 0.1667, 0.4841], ["N", 0.8333, 0.5, 0.4841], ["N", 0.0, 0.8333, 0.4841], ["N", 1.0, 0.3333, 0.4841], ["Ga", 0.1667, 0.6667, 0.4415], ["Ga", 0.3333, 1.0, 0.4415], ["Ga", 0.1667, 0.1667, 0.4415], ["Ga", 0.3333, 0.5, 0.4415], ["Ga", 0.5, 0.8333, 0.4415], ["Ga", 0.5, 0.3333, 0.4415], ["Ga", 0.6667, 0.6667, 0.4415], ["Ga", 0.8333, 1.0, 0.4415], ["Ga", 0.6667, 0.1667, 0.4415], ["Ga", 0.8333, 0.5, 0.4415], ["Ga", 0.0, 0.8333, 0.4415], ["Ga", 1.0, 0.3333, 0.4415], ["N", 0.0, 0.5, 0.4276], ["N", 0.1667, 0.8333, 0.4276], ["N", 0.0, 0.0, 0.4276], ["N", 0.1667, 0.3333, 0.4276], ["N", 0.3333, 0.6667, 0.4276], ["N", 0.3333, 0.1667, 0.4276], ["N", 0.5, 0.5, 0.4276], ["N", 0.6667, 0.8333, 0.4276], ["N", 0.5, 0.0, 0.4276], ["N", 0.6667, 0.3333, 0.4276], ["N", 0.8333, 0.6667, 0.4276], ["N", 0.8333, 0.1667, 0.4276], ["Ga", 0.0, 0.5, 0.3849], ["Ga", 0.1667, 0.8333, 0.3849], ["Ga", 0.0, 0.0, 0.3849], ["Ga", 0.1667, 0.3333, 0.3849], ["Ga", 0.3333, 0.6667, 0.3849], ["Ga", 0.3333, 0.1667, 0.3849], ["Ga", 0.5, 0.5, 0.3849], ["Ga", 0.6667, 0.8333, 0.3849], ["Ga", 0.5, 0.0, 0.3849], ["Ga", 0.6667, 0.3333, 0.3849], ["Ga", 0.8333, 0.6667, 0.3849], ["Ga", 0.8333, 0.1667, 0.3849], ["N", 0.1667, 0.6667, 0.371], ["N", 0.3333, 1.0, 0.371], ["N", 0.1667, 0.1667, 0.371], ["N", 0.3333, 0.5, 0.371], ["N", 0.5, 0.8333, 0.371], ["N", 0.5, 0.3333, 0.371], ["N", 0.6667, 0.6667, 0.371], ["N", 0.8333, 1.0, 0.371], ["N", 0.6667, 0.1667, 0.371], ["N", 0.8333, 0.5, 0.371], ["N", 0.0, 0.8333, 0.371], ["N", 1.0, 0.3333, 0.371], ["H", 0.3333, 1.0, 0.3488], ["H", 0.1667, 0.1667, 0.3488], ["H", 0.3333, 0.5, 0.3488], ["H", 0.5, 0.8333, 0.3488], ["H", 0.6667, 0.6667, 0.3488], ["H", 0.6667, 0.1667, 0.3488], ["H", 0.8333, 0.5, 0.3488], ["H", 0.0, 0.8333, 0.3488], ["H", 1.0, 0.3333, 0.3488], ["Ga", 0.0029, 0.4966, 0.9997], ["Ga", 0.1703, 0.8263, 0.9978], ["Ga", 0.0064, 0.0003, 0.998], ["Ga", 0.1685, 0.3313, 0.0016], ["Ga", 0.3301, 0.6587, 0.0026], ["Ga", 0.3316, 0.1655, 0.0018], ["Ga", 0.5043, 0.4938, 0.0003], ["Ga", 0.6692, 0.8252, 0.0022], ["Ga", 0.5045, 0.9958, 0.0039], ["Ga", 0.6563, 0.3274, 0.9992], ["Ga", 0.8385, 0.6715, 0.9966], ["Ga", 0.8434, 0.1715, 0.0024], ["N", 0.1663, 0.6636, 0.015], ["N", 0.3342, 0.9955, 0.0128], ["N", 0.1637, 0.1624, 0.0153], ["N", 0.3381, 0.4963, 0.0141], ["N", 0.5009, 0.8256, 0.0154], ["N", 0.4979, 0.3278, 0.0159], ["N", 0.6731, 0.6626, 0.0148], ["N", 0.8365, 0.9974, 0.0124], ["N", 0.6711, 0.1671, 0.0148], ["N", 0.8314, 0.498, 0.0101], ["N", 0.0055, 0.8325, 0.0119], ["N", 0.0051, 0.3354, 0.0161], ["Ga", 0.1663, 0.6666, 0.0569], ["Ga", 0.3323, 0.999, 0.0563], ["Ga", 0.1657, 0.1658, 0.057], ["Ga", 0.3342, 0.499, 0.0567], ["Ga", 0.5001, 0.8318, 0.0575], ["Ga", 0.5, 0.3328, 0.0573], ["Ga", 0.6679, 0.6654, 0.0567], ["Ga", 0.8345, 0.9998, 0.0562], ["Ga", 0.6677, 0.1678, 0.057], ["Ga", 0.8329, 0.5002, 0.055], ["Ga", 0.0005, 0.833, 0.0554], ["Ga", 0.0011, 0.3343, 0.0575], ["N", 0.0, 0.5, 0.0705], ["N", 0.1667, 0.8333, 0.0705], ["N", 0.0, 0.0, 0.0705], ["N", 0.1667, 0.3333, 0.0705], ["N", 0.3333, 0.6667, 0.0705], ["N", 0.3333, 0.1667, 0.0705], ["N", 0.5, 0.5, 0.0705], ["N", 0.6667, 0.8333, 0.0705], ["N", 0.5, 0.0, 0.0705], ["N", 0.6667, 0.3333, 0.0705], ["N", 0.8333, 0.6667, 0.0705], ["N", 0.8333, 0.1667, 0.0705], ["Ga", 0.0, 0.5, 0.1132], ["Ga", 0.1667, 0.8333, 0.1132], ["Ga", 0.0, 0.0, 0.1132], ["Ga", 0.1667, 0.3333, 0.1132], ["Ga", 0.3333, 0.6667, 0.1132], ["Ga", 0.3333, 0.1667, 0.1132], ["Ga", 0.5, 0.5, 0.1132], ["Ga", 0.6667, 0.8333, 0.1132], ["Ga", 0.5, 0.0, 0.1132], ["Ga", 0.6667, 0.3333, 0.1132], ["Ga", 0.8333, 0.6667, 0.1132], ["Ga", 0.8333, 0.1667, 0.1132], ["N", 0.1667, 0.6667, 0.1271], ["N", 0.3333, 1.0, 0.1271], ["N", 0.1667, 0.1667, 0.1271], ["N", 0.3333, 0.5, 0.1271], ["N", 0.5, 0.8333, 0.1271], ["N", 0.5, 0.3333, 0.1271], ["N", 0.6667, 0.6667, 0.1271], ["N", 0.8333, 1.0, 0.1271], ["N", 0.6667, 0.1667, 0.1271], ["N", 0.8333, 0.5, 0.1271], ["N", 0.0, 0.8333, 0.1271], ["N", 1.0, 0.3333, 0.1271], ["Ga", 0.1667, 0.6667, 0.1697], ["Ga", 0.3333, 1.0, 0.1697], ["Ga", 0.1667, 0.1667, 0.1697], ["Ga", 0.3333, 0.5, 0.1697], ["Ga", 0.5, 0.8333, 0.1697], ["Ga", 0.5, 0.3333, 0.1697], ["Ga", 0.6667, 0.6667, 0.1697], ["Ga", 0.8333, 1.0, 0.1697], ["Ga", 0.6667, 0.1667, 0.1697], ["Ga", 0.8333, 0.5, 0.1697], ["Ga", 0.0, 0.8333, 0.1697], ["Ga", 1.0, 0.3333, 0.1697], ["N", 0.0, 0.5, 0.1837], ["N", 0.1667, 0.8333, 0.1837], ["N", 0.0, 0.0, 0.1837], ["N", 0.1667, 0.3333, 0.1837], ["N", 0.3333, 0.6667, 0.1837], ["N", 0.3333, 0.1667, 0.1837], ["N", 0.5, 0.5, 0.1837], ["N", 0.6667, 0.8333, 0.1837], ["N", 0.5, 0.0, 0.1837], ["N", 0.6667, 0.3333, 0.1837], ["N", 0.8333, 0.6667, 0.1837], ["N", 0.8333, 0.1667, 0.1837], ["Ga", 0.0, 0.5, 0.2263], ["Ga", 0.1667, 0.8333, 0.2263], ["Ga", 0.0, 0.0, 0.2263], ["Ga", 0.1667, 0.3333, 0.2263], ["Ga", 0.3333, 0.6667, 0.2263], ["Ga", 0.3333, 0.1667, 0.2263], ["Ga", 0.5, 0.5, 0.2263], ["Ga", 0.6667, 0.8333, 0.2263], ["Ga", 0.5, 0.0, 0.2263], ["Ga", 0.6667, 0.3333, 0.2263], ["Ga", 0.8333, 0.6667, 0.2263], ["Ga", 0.8333, 0.1667, 0.2263], ["N", 0.1667, 0.6667, 0.2403], ["N", 0.3333, 1.0, 0.2403], ["N", 0.1667, 0.1667, 0.2403], ["N", 0.3333, 0.5, 0.2403], ["N", 0.5, 0.8333, 0.2403], ["N", 0.5, 0.3333, 0.2403], ["N", 0.6667, 0.6667, 0.2403], ["N", 0.8333, 1.0, 0.2403], ["N", 0.6667, 0.1667, 0.2403], ["N", 0.8333, 0.5, 0.2403], ["N", 0.0, 0.8333, 0.2403], ["N", 1.0, 0.3333, 0.2403], ["H", 0.3333, 1.0, 0.2625], ["H", 0.1667, 0.1667, 0.2625], ["H", 0.3333, 0.5, 0.2625], ["H", 0.5, 0.8333, 0.2625], ["H", 0.6667, 0.6667, 0.2625], ["H", 0.6667, 0.1667, 0.2625], ["H", 0.8333, 0.5, 0.2625], ["H", 0.0, 0.8333, 0.2625], ["H", 1.0, 0.3333, 0.2625], ["O", 0.2739, 0.8348, 0.8299], ["O", 0.0448, 0.1698, 0.7998], ["O", 0.2915, 0.2184, 0.9135], ["O", 0.4053, 0.4395, 0.7674], ["O", 0.6186, 0.2237, 0.7677], ["O", 0.4818, 0.8216, 0.7071], ["Al", 0.0237, 0.3369, 0.6647], ["O", 0.0445, 0.4979, 0.9612], ["O", 0.1449, 0.3159, 0.9623], ["O", 0.8304, 0.6963, 0.6524], ["Al", 0.4985, 0.9926, 0.9089], ["O", 0.1609, 0.6655, 0.7915], ["O", 0.3606, 0.0231, 0.782], ["O", 0.8947, 0.1756, 0.6495], ["Al", 0.506, 0.8108, 0.952], ["Al", 0.7209, 0.6356, 0.8289], ["Al", 0.8686, 0.1724, 0.7212], ["O", 0.7836, 0.2617, 0.7083], ["Al", 0.0346, 0.4336, 0.8842], ["O", 0.3314, 0.4973, 0.7008], ["O", 0.5499, 0.4833, 0.9628], ["O", 0.5948, 0.2491, 0.9614], ["Al", 0.0312, 0.7608, 0.7322], ["O", 0.4268, 0.8266, 0.7682], ["O", 0.3811, 0.0351, 0.9251], ["Al", 0.2733, 0.207, 0.8754], ["O", 0.6607, 0.4606, 0.6936], ["Al", 0.7245, 0.3, 0.8994], ["O", 0.6331, 0.773, 0.9621], ["O", 0.081, 0.9366, 0.7449], ["O", 0.9194, 0.4525, 0.7664], ["O", 0.1531, 0.4869, 0.9142], ["Al", 0.3886, 0.7539, 0.884], ["O", 0.6572, 0.7112, 0.7029], ["O", 0.9396, 0.7259, 0.6996], ["O", 0.7954, 0.7948, 0.848], ["O", 0.194, 0.4752, 0.7483], ["La", 0.5073, 0.0259, 0.7352], ["O", 0.7501, 0.2934, 0.8622], ["O", 0.2884, 0.6133, 0.8575], ["O", 0.0691, 0.8739, 0.9092], ["Al", 0.1856, 0.6285, 0.9396], ["Al", 0.1018, 0.5552, 0.7597], ["O", 0.9882, 0.9786, 0.691], ["O", 0.7713, 0.3866, 0.8091], ["Al", 0.4388, 0.2223, 0.9353], ["O", 0.0014, 0.281, 0.8635], ["O", 0.4461, 0.2816, 0.8069], ["Al", 0.7563, 0.6406, 0.6886], ["La", 0.4599, 0.6469, 0.7448], ["Al", 0.1625, 0.6025, 0.8292], ["O", 0.5571, 0.9813, 0.9651], ["O", 0.3014, 0.9461, 0.7033], ["O", 0.6617, 0.1342, 0.9151], ["O", 0.8251, 0.8986, 0.7795], ["Al", 0.7245, 0.1405, 0.8432], ["Al", 0.021, 0.2771, 0.8245], ["O", 0.0132, 0.5381, 0.8561], ["O", 0.2319, 0.2228, 0.7254], ["O", 0.8389, 0.7224, 0.9551], ["O", 0.6896, 0.5621, 0.7913], ["Al", 0.0142, 0.3396, 0.9396], ["Al", 0.0755, 0.0624, 0.7217], ["Al", 0.5753, 0.4639, 0.8864], ["Al", 0.8292, 0.4683, 0.8433], ["Al", 0.8459, 0.5499, 0.7873], ["Al", 0.1953, 0.3623, 0.7215], ["O", 0.1838, 0.3582, 0.6496], ["O", 0.8964, 0.6426, 0.8231], ["Al", 0.6961, 0.32, 0.6891], ["O", 0.3641, 0.6522, 0.6501], ["O", 0.2471, 0.7515, 0.908], ["O", 0.9818, 0.1201, 0.7424], ["O", 0.6586, 0.3273, 0.6505], ["O", 0.8495, 0.9199, 0.9031], ["Al", 0.9499, 0.1142, 0.8846], ["O", 0.0861, 0.9428, 0.8039], ["O", 0.7683, 0.0308, 0.8651], ["O", 0.5541, 0.0919, 0.8268], ["O", 0.9748, 0.9714, 0.6426], ["O", 0.0345, 0.2953, 0.7013], ["Al", 0.3047, 0.8423, 0.7906], ["Al", 0.5108, 0.4557, 0.7961], ["Al", 0.6331, 0.8469, 0.6895], ["O", 0.0912, 0.1062, 0.8668], ["O", 0.7927, 0.1449, 0.7583], ["O", 0.9245, 0.6977, 0.7636], ["Al", 0.6779, 0.1527, 0.9531], ["O", 0.5111, 0.2016, 0.6941], ["Al", 0.3458, 0.4957, 0.6634], ["O", 0.0213, 0.1989, 0.9183], ["O", 0.3406, 0.6762, 0.9618], ["O", 0.0295, 0.0129, 0.957], ["O", 0.5247, 0.5742, 0.8242], ["Al", 0.3814, 0.0561, 0.6731], ["O", 0.1424, 0.8441, 0.6521], ["O", 0.0195, 0.4867, 0.654], ["O", 0.4558, 0.9356, 0.8735], ["O", 0.7746, 0.0166, 0.6992], ["O", 0.1339, 0.682, 0.7317], ["O", 0.5329, 0.7277, 0.8711], ["Al", 0.6568, 0.637, 0.9446], ["La", 0.2367, 0.1736, 0.7784], ["Al", 0.5113, 0.3367, 0.6673], ["O", 0.6978, 0.8805, 0.6527], ["Al", 0.8746, 0.0175, 0.6663], ["O", 0.1716, 0.7893, 0.9583], ["Al", 0.938, 0.8759, 0.9306], ["O", 0.4438, 0.9665, 0.652], ["O", 0.1368, 0.4446, 0.8154], ["Al", 0.9946, 0.8492, 0.6664], ["Al", 0.4209, 0.5636, 0.8536], ["O", 0.3147, 0.0868, 0.8587], ["O", 0.4002, 0.4038, 0.8703], ["La", 0.2483, 0.7329, 0.6834], ["O", 0.8967, 0.3776, 0.9113], ["Al", 0.5123, 0.1732, 0.7978], ["Al", 0.717, 0.8463, 0.8749], ["La", 0.0487, 0.8778, 0.8507], ["Al", 0.3928, 0.9953, 0.8463], ["O", 0.85, 0.2162, 0.9628], ["Al", 0.7926, 0.2817, 0.7804], ["O", 0.6958, 0.5046, 0.8574], ["O", 0.6374, 0.6131, 0.9076], ["Al", 0.1601, 0.1878, 0.9413], ["O", 0.48, 0.4663, 0.6508], ["O", 0.3119, 0.1873, 0.9633], ["O", 0.5779, 0.3258, 0.9065], ["O", 0.3569, 0.1796, 0.6518], ["Al", 0.8905, 0.0774, 0.777], ["O", 0.5059, 0.8396, 0.9158], ["Al", 0.2133, 0.8788, 0.9247], ["Al", 0.9591, 0.8619, 0.7772], ["O", 0.8366, 0.1938, 0.8121]]}, "structure_after_r2scan": {"lattice_angstrom": [[9.567, 5.524, 0.0], [-9.567, 5.524, 0.0], [0.0, 0.0, 45.902]], "sites_fractional": [["Ga", 0.0033, 0.5034, 0.6136], ["Ga", 0.1633, 0.8371, 0.6118], ["Ga", 0.9981, 0.9984, 0.6048], ["Ga", 0.1679, 0.335, 0.6091], ["Ga", 0.3383, 0.6689, 0.6108], ["Ga", 0.3336, 0.1678, 0.6109], ["Ga", 0.5006, 0.4986, 0.6096], ["Ga", 0.6691, 0.8397, 0.6129], ["Ga", 0.4935, 0.9969, 0.6137], ["Ga", 0.6703, 0.3332, 0.6108], ["Ga", 0.8311, 0.6701, 0.6124], ["Ga", 0.838, 0.1674, 0.61], ["N", 0.1694, 0.6704, 0.5989], ["N", 0.3307, 0.0011, 0.5971], ["N", 0.1695, 0.1697, 0.5964], ["N", 0.3357, 0.501, 0.5962], ["N", 0.5023, 0.8369, 0.5979], ["N", 0.5027, 0.3335, 0.5968], ["N", 0.6647, 0.6696, 0.5983], ["N", 0.8296, 0.0008, 0.595], ["N", 0.6662, 0.1634, 0.5988], ["N", 0.8364, 0.5038, 0.5988], ["N", 0.9972, 0.8278, 0.5953], ["N", 0.0016, 0.3378, 0.5967], ["Ga", 0.1667, 0.6671, 0.5557], ["Ga", 0.333, 0.9998, 0.555], ["Ga", 0.1684, 0.168, 0.554], ["Ga", 0.3339, 0.5006, 0.5542], ["Ga", 0.501, 0.8345, 0.5554], ["Ga", 0.5004, 0.3331, 0.5545], ["Ga", 0.6671, 0.668, 0.5552], ["Ga", 0.8313, 0.9998, 0.5536], ["Ga", 0.6659, 0.1653, 0.5555], ["Ga", 0.8345, 0.5012, 0.5556], ["Ga", 0.9998, 0.831, 0.5538], ["Ga", 1.0, 0.3344, 0.5545], ["N", 0.0, 0.5, 0.5407], ["N", 0.1667, 0.8333, 0.5407], ["N", 0.0, 0.0, 0.5407], ["N", 0.1667, 0.3333, 0.5407], ["N", 0.3333, 0.6667, 0.5407], ["N", 0.3333, 0.1667, 0.5407], ["N", 0.5, 0.5, 0.5407], ["N", 0.6667, 0.8333, 0.5407], ["N", 0.5, 0.0, 0.5407], ["N", 0.6667, 0.3333, 0.5407], ["N", 0.8333, 0.6667, 0.5407], ["N", 0.8333, 0.1667, 0.5407], ["Ga", 0.0, 0.5, 0.4981], ["Ga", 0.1667, 0.8333, 0.4981], ["Ga", 0.0, 0.0, 0.4981], ["Ga", 0.1667, 0.3333, 0.4981], ["Ga", 0.3333, 0.6667, 0.4981], ["Ga", 0.3333, 0.1667, 0.4981], ["Ga", 0.5, 0.5, 0.4981], ["Ga", 0.6667, 0.8333, 0.4981], ["Ga", 0.5, 0.0, 0.4981], ["Ga", 0.6667, 0.3333, 0.4981], ["Ga", 0.8333, 0.6667, 0.4981], ["Ga", 0.8333, 0.1667, 0.4981], ["N", 0.1667, 0.6667, 0.4841], ["N", 0.3333, 1.0, 0.4841], ["N", 0.1667, 0.1667, 0.4841], ["N", 0.3333, 0.5, 0.4841], ["N", 0.5, 0.8333, 0.4841], ["N", 0.5, 0.3333, 0.4841], ["N", 0.6667, 0.6667, 0.4841], ["N", 0.8333, 1.0, 0.4841], ["N", 0.6667, 0.1667, 0.4841], ["N", 0.8333, 0.5, 0.4841], ["N", 0.0, 0.8333, 0.4841], ["N", 1.0, 0.3333, 0.4841], ["Ga", 0.1667, 0.6667, 0.4415], ["Ga", 0.3333, 1.0, 0.4415], ["Ga", 0.1667, 0.1667, 0.4415], ["Ga", 0.3333, 0.5, 0.4415], ["Ga", 0.5, 0.8333, 0.4415], ["Ga", 0.5, 0.3333, 0.4415], ["Ga", 0.6667, 0.6667, 0.4415], ["Ga", 0.8333, 1.0, 0.4415], ["Ga", 0.6667, 0.1667, 0.4415], ["Ga", 0.8333, 0.5, 0.4415], ["Ga", 0.0, 0.8333, 0.4415], ["Ga", 1.0, 0.3333, 0.4415], ["N", 0.0, 0.5, 0.4276], ["N", 0.1667, 0.8333, 0.4276], ["N", 0.0, 0.0, 0.4276], ["N", 0.1667, 0.3333, 0.4276], ["N", 0.3333, 0.6667, 0.4276], ["N", 0.3333, 0.1667, 0.4276], ["N", 0.5, 0.5, 0.4276], ["N", 0.6667, 0.8333, 0.4276], ["N", 0.5, 0.0, 0.4276], ["N", 0.6667, 0.3333, 0.4276], ["N", 0.8333, 0.6667, 0.4276], ["N", 0.8333, 0.1667, 0.4276], ["Ga", 0.0, 0.5, 0.3849], ["Ga", 0.1667, 0.8333, 0.3849], ["Ga", 0.0, 0.0, 0.3849], ["Ga", 0.1667, 0.3333, 0.3849], ["Ga", 0.3333, 0.6667, 0.3849], ["Ga", 0.3333, 0.1667, 0.3849], ["Ga", 0.5, 0.5, 0.3849], ["Ga", 0.6667, 0.8333, 0.3849], ["Ga", 0.5, 0.0, 0.3849], ["Ga", 0.6667, 0.3333, 0.3849], ["Ga", 0.8333, 0.6667, 0.3849], ["Ga", 0.8333, 0.1667, 0.3849], ["N", 0.1667, 0.6667, 0.371], ["N", 0.3333, 1.0, 0.371], ["N", 0.1667, 0.1667, 0.371], ["N", 0.3333, 0.5, 0.371], ["N", 0.5, 0.8333, 0.371], ["N", 0.5, 0.3333, 0.371], ["N", 0.6667, 0.6667, 0.371], ["N", 0.8333, 1.0, 0.371], ["N", 0.6667, 0.1667, 0.371], ["N", 0.8333, 0.5, 0.371], ["N", 0.0, 0.8333, 0.371], ["N", 1.0, 0.3333, 0.371], ["H", 0.3333, 1.0, 0.3488], ["H", 0.1667, 0.1667, 0.3488], ["H", 0.3333, 0.5, 0.3488], ["H", 0.5, 0.8333, 0.3488], ["H", 0.6667, 0.6667, 0.3488], ["H", 0.6667, 0.1667, 0.3488], ["H", 0.8333, 0.5, 0.3488], ["H", 0.0, 0.8333, 0.3488], ["H", 1.0, 0.3333, 0.3488], ["Ga", 0.0005, 0.4981, 0.9998], ["Ga", 0.1676, 0.8276, 0.998], ["Ga", 0.0042, 0.002, 0.9978], ["Ga", 0.1661, 0.3325, 0.0013], ["Ga", 0.3279, 0.6601, 0.0023], ["Ga", 0.3295, 0.1673, 0.0015], ["Ga", 0.502, 0.4951, 0.0003], ["Ga", 0.6664, 0.8265, 0.002], ["Ga", 0.5026, 0.9977, 0.0038], ["Ga", 0.6543, 0.329, 0.9991], ["Ga", 0.8361, 0.6737, 0.9963], ["Ga", 0.8408, 0.1729, 0.0021], ["N", 0.1646, 0.6649, 0.015], ["N", 0.3325, 0.9973, 0.0128], ["N", 0.1617, 0.1639, 0.0152], ["N", 0.3358, 0.4978, 0.014], ["N", 0.4988, 0.8273, 0.0153], ["N", 0.4961, 0.3291, 0.0159], ["N", 0.6712, 0.6644, 0.0147], ["N", 0.8343, 0.9988, 0.0123], ["N", 0.6692, 0.1688, 0.0148], ["N", 0.8293, 0.5, 0.0102], ["N", 0.0031, 0.8341, 0.012], ["N", 0.0028, 0.3365, 0.016], ["Ga", 0.1661, 0.6667, 0.0569], ["Ga", 0.3321, 0.9993, 0.0562], ["Ga", 0.1655, 0.1661, 0.0569], ["Ga", 0.334, 0.4993, 0.0566], ["Ga", 0.4999, 0.832, 0.0574], ["Ga", 0.4998, 0.3329, 0.0572], ["Ga", 0.6678, 0.6657, 0.0566], ["Ga", 0.8344, 0.0, 0.056], ["Ga", 0.6676, 0.1681, 0.057], ["Ga", 0.8325, 0.5005, 0.0549], ["Ga", 0.0002, 0.8332, 0.0553], ["Ga", 0.0009, 0.3344, 0.0574], ["N", 0.0, 0.5, 0.0705], ["N", 0.1667, 0.8333, 0.0705], ["N", 0.0, 0.0, 0.0705], ["N", 0.1667, 0.3333, 0.0705], ["N", 0.3333, 0.6667, 0.0705], ["N", 0.3333, 0.1667, 0.0705], ["N", 0.5, 0.5, 0.0705], ["N", 0.6667, 0.8333, 0.0705], ["N", 0.5, 0.0, 0.0705], ["N", 0.6667, 0.3333, 0.0705], ["N", 0.8333, 0.6667, 0.0705], ["N", 0.8333, 0.1667, 0.0705], ["Ga", 0.0, 0.5, 0.1132], ["Ga", 0.1667, 0.8333, 0.1132], ["Ga", 0.0, 0.0, 0.1132], ["Ga", 0.1667, 0.3333, 0.1132], ["Ga", 0.3333, 0.6667, 0.1132], ["Ga", 0.3333, 0.1667, 0.1132], ["Ga", 0.5, 0.5, 0.1132], ["Ga", 0.6667, 0.8333, 0.1132], ["Ga", 0.5, 0.0, 0.1132], ["Ga", 0.6667, 0.3333, 0.1132], ["Ga", 0.8333, 0.6667, 0.1132], ["Ga", 0.8333, 0.1667, 0.1132], ["N", 0.1667, 0.6667, 0.1271], ["N", 0.3333, 1.0, 0.1271], ["N", 0.1667, 0.1667, 0.1271], ["N", 0.3333, 0.5, 0.1271], ["N", 0.5, 0.8333, 0.1271], ["N", 0.5, 0.3333, 0.1271], ["N", 0.6667, 0.6667, 0.1271], ["N", 0.8333, 1.0, 0.1271], ["N", 0.6667, 0.1667, 0.1271], ["N", 0.8333, 0.5, 0.1271], ["N", 0.0, 0.8333, 0.1271], ["N", 1.0, 0.3333, 0.1271], ["Ga", 0.1667, 0.6667, 0.1697], ["Ga", 0.3333, 1.0, 0.1697], ["Ga", 0.1667, 0.1667, 0.1697], ["Ga", 0.3333, 0.5, 0.1697], ["Ga", 0.5, 0.8333, 0.1697], ["Ga", 0.5, 0.3333, 0.1697], ["Ga", 0.6667, 0.6667, 0.1697], ["Ga", 0.8333, 1.0, 0.1697], ["Ga", 0.6667, 0.1667, 0.1697], ["Ga", 0.8333, 0.5, 0.1697], ["Ga", 0.0, 0.8333, 0.1697], ["Ga", 1.0, 0.3333, 0.1697], ["N", 0.0, 0.5, 0.1837], ["N", 0.1667, 0.8333, 0.1837], ["N", 0.0, 0.0, 0.1837], ["N", 0.1667, 0.3333, 0.1837], ["N", 0.3333, 0.6667, 0.1837], ["N", 0.3333, 0.1667, 0.1837], ["N", 0.5, 0.5, 0.1837], ["N", 0.6667, 0.8333, 0.1837], ["N", 0.5, 0.0, 0.1837], ["N", 0.6667, 0.3333, 0.1837], ["N", 0.8333, 0.6667, 0.1837], ["N", 0.8333, 0.1667, 0.1837], ["Ga", 0.0, 0.5, 0.2263], ["Ga", 0.1667, 0.8333, 0.2263], ["Ga", 0.0, 0.0, 0.2263], ["Ga", 0.1667, 0.3333, 0.2263], ["Ga", 0.3333, 0.6667, 0.2263], ["Ga", 0.3333, 0.1667, 0.2263], ["Ga", 0.5, 0.5, 0.2263], ["Ga", 0.6667, 0.8333, 0.2263], ["Ga", 0.5, 0.0, 0.2263], ["Ga", 0.6667, 0.3333, 0.2263], ["Ga", 0.8333, 0.6667, 0.2263], ["Ga", 0.8333, 0.1667, 0.2263], ["N", 0.1667, 0.6667, 0.2403], ["N", 0.3333, 1.0, 0.2403], ["N", 0.1667, 0.1667, 0.2403], ["N", 0.3333, 0.5, 0.2403], ["N", 0.5, 0.8333, 0.2403], ["N", 0.5, 0.3333, 0.2403], ["N", 0.6667, 0.6667, 0.2403], ["N", 0.8333, 1.0, 0.2403], ["N", 0.6667, 0.1667, 0.2403], ["N", 0.8333, 0.5, 0.2403], ["N", 0.0, 0.8333, 0.2403], ["N", 1.0, 0.3333, 0.2403], ["H", 0.3333, 1.0, 0.2625], ["H", 0.1667, 0.1667, 0.2625], ["H", 0.3333, 0.5, 0.2625], ["H", 0.5, 0.8333, 0.2625], ["H", 0.6667, 0.6667, 0.2625], ["H", 0.6667, 0.1667, 0.2625], ["H", 0.8333, 0.5, 0.2625], ["H", 0.0, 0.8333, 0.2625], ["H", 1.0, 0.3333, 0.2625], ["O", 0.2659, 0.8349, 0.8301], ["O", 0.0392, 0.1799, 0.8], ["O", 0.284, 0.2206, 0.9133], ["O", 0.3969, 0.4438, 0.7674], ["O", 0.6099, 0.2272, 0.7683], ["O", 0.477, 0.8265, 0.707], ["Al", 0.0207, 0.3382, 0.6648], ["O", 0.0394, 0.5009, 0.9612], ["O", 0.1403, 0.3193, 0.9622], ["O", 0.8265, 0.6967, 0.6523], ["Al", 0.4919, 0.996, 0.9088], ["O", 0.1491, 0.6716, 0.7913], ["O", 0.3527, 0.0259, 0.7826], ["O", 0.893, 0.1773, 0.6493], ["Al", 0.5015, 0.8139, 0.9517], ["Al", 0.7109, 0.6393, 0.829], ["Al", 0.8634, 0.1754, 0.7212], ["O", 0.7801, 0.2646, 0.7078], ["Al", 0.0274, 0.4402, 0.8842], ["O", 0.3242, 0.5007, 0.7011], ["O", 0.5447, 0.4856, 0.9627], ["O", 0.5915, 0.2526, 0.9613], ["Al", 0.023, 0.7655, 0.7327], ["O", 0.4168, 0.8287, 0.7682], ["O", 0.3749, 0.0382, 0.9253], ["Al", 0.265, 0.2103, 0.8752], ["O", 0.6562, 0.463, 0.6935], ["Al", 0.7177, 0.3044, 0.8994], ["O", 0.6278, 0.7751, 0.962], ["O", 0.0731, 0.9408, 0.7454], ["O", 0.9096, 0.4572, 0.766], ["O", 0.1457, 0.4907, 0.9143], ["Al", 0.381, 0.7574, 0.8841], ["O", 0.6502, 0.7132, 0.7022], ["O", 0.9327, 0.7314, 0.6999], ["O", 0.7847, 0.7985, 0.8479], ["O", 0.1847, 0.4801, 0.7483], ["La", 0.5011, 0.0299, 0.736], ["O", 0.7424, 0.2984, 0.8622], ["O", 0.2789, 0.6171, 0.858], ["O", 0.0625, 0.878, 0.9095], ["Al", 0.1798, 0.6323, 0.9397], ["Al", 0.0922, 0.5594, 0.76], ["O", 0.9875, 0.985, 0.6909], ["O", 0.7654, 0.3924, 0.8092], ["Al", 0.4318, 0.2246, 0.9351], ["O", 0.9931, 0.2876, 0.8636], ["O", 0.4372, 0.2857, 0.8071], ["Al", 0.7504, 0.6429, 0.6885], ["La", 0.4523, 0.6507, 0.7453], ["Al", 0.1548, 0.6129, 0.8296], ["O", 0.5537, 0.9846, 0.965], ["O", 0.2954, 0.9496, 0.7031], ["O", 0.655, 0.1379, 0.9148], ["O", 0.8183, 0.9068, 0.7802], ["Al", 0.7166, 0.1457, 0.8432], ["Al", 0.0129, 0.286, 0.8246], ["O", 0.0044, 0.5453, 0.8567], ["O", 0.2259, 0.2269, 0.7259], ["O", 0.8335, 0.7252, 0.955], ["O", 0.6798, 0.5651, 0.7913], ["Al", 0.0089, 0.3432, 0.9394], ["Al", 0.0694, 0.067, 0.7221], ["Al", 0.5662, 0.4664, 0.8864], ["Al", 0.8212, 0.474, 0.8435], ["Al", 0.8377, 0.555, 0.7874], ["Al", 0.1893, 0.3663, 0.7221], ["O", 0.1813, 0.3606, 0.6497], ["O", 0.8872, 0.6481, 0.8232], ["Al", 0.6925, 0.3232, 0.689], ["O", 0.3589, 0.654, 0.6503], ["O", 0.2407, 0.7555, 0.9083], ["O", 0.9752, 0.1238, 0.7429], ["O", 0.6545, 0.3299, 0.6504], ["O", 0.8416, 0.9235, 0.903], ["Al", 0.9427, 0.1208, 0.8844], ["O", 0.0766, 0.9467, 0.8042], ["O", 0.7606, 0.0366, 0.8652], ["O", 0.5454, 0.0957, 0.8273], ["O", 0.9681, 0.9699, 0.6426], ["O", 0.0301, 0.2969, 0.7013], ["Al", 0.2957, 0.8452, 0.7907], ["Al", 0.5014, 0.4592, 0.7961], ["Al", 0.6277, 0.8505, 0.6893], ["O", 0.0834, 0.1123, 0.8667], ["O", 0.7864, 0.1515, 0.7582], ["O", 0.9143, 0.7026, 0.7637], ["Al", 0.6736, 0.1558, 0.9527], ["O", 0.5074, 0.2041, 0.6939], ["Al", 0.3421, 0.4988, 0.6639], ["O", 0.0148, 0.2022, 0.9182], ["O", 0.336, 0.6796, 0.9617], ["O", 0.0233, 0.0163, 0.9569], ["O", 0.5139, 0.5772, 0.8242], ["Al", 0.3783, 0.0586, 0.6732], ["O", 0.1364, 0.8428, 0.6519], ["O", 0.0168, 0.4874, 0.6537], ["O", 0.4459, 0.9382, 0.8736], ["O", 0.7709, 0.0185, 0.6992], ["O", 0.1245, 0.6855, 0.7318], ["O", 0.5248, 0.7311, 0.8711], ["Al", 0.6512, 0.6388, 0.9445], ["La", 0.2272, 0.1753, 0.779], ["Al", 0.507, 0.3388, 0.6675], ["O", 0.6937, 0.8841, 0.6525], ["Al", 0.8711, 0.0196, 0.6666], ["O", 0.1659, 0.7919, 0.9585], ["Al", 0.9306, 0.8798, 0.9304], ["O", 0.441, 0.9695, 0.652], ["O", 0.1262, 0.454, 0.8154], ["Al", 0.9905, 0.8513, 0.6667], ["Al", 0.411, 0.5672, 0.8537], ["O", 0.3053, 0.0894, 0.8585], ["O", 0.3911, 0.4067, 0.8703], ["La", 0.2426, 0.7351, 0.6842], ["O", 0.8893, 0.381, 0.9115], ["Al", 0.5037, 0.1772, 0.7983], ["Al", 0.7086, 0.8524, 0.8748], ["La", 0.0358, 0.8816, 0.8508], ["Al", 0.3831, 0.9972, 0.8463], ["O", 0.8453, 0.2184, 0.9626], ["Al", 0.7846, 0.2873, 0.7804], ["O", 0.6864, 0.5086, 0.8575], ["O", 0.6294, 0.6148, 0.9078], ["Al", 0.1535, 0.1908, 0.9409], ["O", 0.4756, 0.4681, 0.651], ["O", 0.307, 0.1905, 0.9633], ["O", 0.57, 0.3285, 0.9065], ["O", 0.3549, 0.1817, 0.6515], ["Al", 0.884, 0.0857, 0.7776], ["O", 0.5007, 0.8441, 0.9157], ["Al", 0.2062, 0.8824, 0.925], ["Al", 0.9494, 0.8665, 0.7775], ["O", 0.8283, 0.1981, 0.8121]]}, "definitions": "The barrier for holes is the channel's valence edge less the insulator's, and that for electrons is the insulator's conduction edge less the channel's. By our own rule, the glass's valence edge passes over one filled level for every 20 anions, which in oxides usually puts it 0.2 to 0.7 eV under the highest, and with nitrogen can put it further. Its conduction edge passes over up to as many empty levels that are spread over fewer than ten atoms.", "run_times": ["r²SCAN and HSE06 on the channel's crystal (4 atoms): 11 s on 16 vCPUs (Intel Xeon).", "melt, quench and vibrations of the glass with PET-MAD, 6 runs (120 atoms): 2,777 to 2,895 s each on 4 vCPUs (AMD EPYC).", "r²SCAN relaxation of the glass in the DFT code, 6 runs (120 atoms): 106 to 367 s each on 16 vCPUs (AMD EPYC, Intel Xeon).", "levels of the glass in the DFT code, once with HSE06 and twice with dielectric-dependent PBE0, 6 runs (120 atoms): 172 to 497 s each on 16 vCPUs (AMD EPYC, Intel Xeon).", "melt and quench of the insulator on the channel with PET-MAD, 10 runs (302 atoms): 1,543 to 2,186 s each on 16 vCPUs (AMD EPYC).", "r²SCAN relaxation of the stack in the DFT code, 10 runs (392 atoms): 462 to 1,140 s each on 16 vCPUs (AMD EPYC, Intel Xeon)."]}